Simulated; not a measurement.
{"formula": "BiScSe3", "space_group": "R3m", "property": "large polarons", "method": {"name": "r²SCAN+rVV10, by Fröhlich's model and Feynman's solution of it, from the band masses, the Born charges and the vibrations at Γ, with the response to a field in r²SCAN", "program": "dft", "known_error": "In our tests on six simple semiconductors and halides, the electrons' coupling lay within 20% of the value that follows from measurements in five (listed by Devreese, arXiv:cond-mat/0004497) and was half of it in CuCl (whose measured phonon we took from memory), and holes, edges of d or f bands and compounds of Pb, Bi or Po weren't tested."}, "notes": ["Spin–orbit coupling is left out. Where an edge is made of the levels of Bi or Se, other than s levels, it can change that carrier's mass severalfold, and the other values change with the mass.", "Masses are in electron masses, at the polar phonons' energy from each band edge, and α is the Fröhlich coupling. The model leaves out short-range forces, which can trap a carrier whatever its α.", "Here k is in the reciprocal vectors of the cell that is given.", "The remaining notes are on the crystal's structure and ground state.", "Without spin–orbit coupling, the gap in r²SCAN+rVV10 of a compound of Pb, Bi or Po can be far wider than the real one, as it is in PbTe and Bi₂Te₃.", "With spin–orbit coupling a gap in r²SCAN+rVV10 is usually too narrow, so it needn't be nearer the real one than the gap without."], "caution": "Some of these results are doubtful; see the notes after them.", "values": {"electron_frohlich_coupling": null, "electron_polaron_binding_meV": null, "electron_polaron_mass_m_e": null, "hole_frohlich_coupling": 1.46, "hole_polaron_binding_meV": 33, "hole_polaron_mass_m_e": 0.94, "mean_longitudinal_polar_phonon_meV": 22}, "structure": {"cell": {"a": 3.987, "c": 28.801}, "sites": [["Sc", "3a", 0, 0, 0], ["Bi", "3a", 0, 0, 0.2025], ["Se", "3a", 0, 0, 0.3784], ["Se", "3a", 0, 0, 0.6088], ["Se", "3a", 0, 0, 0.8137]], "relaxed_in": "r²SCAN+rVV10", "starting_structure": "a guess, made by putting other elements into a structure that a learned potential had relaxed, and scaling its cell"}, "ground_state": {"method": "r²SCAN+rVV10", "program": "dft", "energy_above_hull_meV_per_atom": 42, "magnetic_order": "none"}, "notes_on_the_results": {"notes": ["ε∞ is 10.49 and ε₀ is 28.7, and 1/ε∞ − 1/ε₀, as a mean over directions, is 0.0576. The longitudinal polar modes that screen most lie between 7 and 34 meV. One mean stands for them only roughly.", "Electrons, at the zone-boundary point k = (0, 0, 1.5): the conductivity mass is 0.39, and α uses ⟨√m⟩² = 0.40. Summed over the polar modes, α is 0.93, and with a mean phonon of 21 meV the length √(ħ/2mω) is 21.2 Å. The polaron is bound by 20.2 meV, and its mass is 0.47. None of these numbers for the electrons counts as a value, since in r²SCAN+rVV10 another valley at a point near k = (0, 0.46, 0.99), or a flat stretch of the band, lies within 0.05 eV of their edge, and the model leaves that out.", "Holes, at the zone-boundary point k = (0, 0, 1.5): the conductivity mass is 0.66, and α uses ⟨√m⟩² = 0.94. Summed over the polar modes, α is 1.46, and with a mean phonon of 22 meV the length √(ħ/2mω) is 13.5 Å. The polaron is bound by 32.7 meV, and its mass is 0.94. With the band's anisotropy, the coupling adds to the polaron's mass, to first order, as α = 1.93 would in a round band. By direction and band, the masses run from about 0.27 to 1.9 or more, so one mass stands for them only roughly.", "Each band within 0.12 eV of an edge is calculated out to 0.4 Å⁻¹ from it, and interpolated smoothly between the calculated directions. The conductivity mass is from the carriers' mean squared speed in those bands, by Boltzmann's weights. Their kT is set to two fifths of the phonons' energy, so that a parabolic band's current would be carried at that energy.", "For the coupling and the range of masses, a band is taken as a parabola in each direction, which understates α and the polaron's mass where it flattens further out. Where it doesn't reach the phonons' energy, the parabola is fitted where it comes nearest to that, and is rough. In the coupling, a split-off band counts by its Boltzmann factor at 300 K, or is left out if it's over 0.04 eV away and flat in some direction. A polaron's mass is the conductivity mass times the factor that Feynman's whole solution gives for the ellipsoid that best fits its band.", "With so narrow a calculated gap, ε∞ and a light band's mass can be far off, and the polarons' values with them.", "Spin–orbit coupling more than halves the gap in r²SCAN+rVV10, so these values, which leave it out, may be far off."]}, "run_times": {"this_property": ["r²SCAN+rVV10 finite-difference Γ-point phonons with their ground state (5 atoms, 242 k-points): 37 s on 16 vCPUs (AMD EPYC).", "r²SCAN DFPT permittivity and Born charges with their ground state (5 atoms, 242 k-points, further k-points of its own for the field's response): 29 s on 16 vCPUs (AMD EPYC).", "r²SCAN+rVV10 single point with band energies, 3 runs (5 atoms, 100 k-points): from 7 s (bands at 12 k-points) to 11 s (bands at 56 k-points) on 4 vCPUs (AMD EPYC), summing to 25 s.", "Together these used 19 vCPU-minutes."]}}